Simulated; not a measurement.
{"formula": "Mn2P", "space_group": "P-62m", "property": "optical response and colour of a metal", "method": {"name": "r²SCAN", "program": "dft", "known_error": "In our tests on 21 metals, its reflectance near 633 nm missed the measured one by 4 percentage points in the median, but by 19 to 28 in copper, TiN and AuAl₂, and in an earlier test by 38 in VN."}, "notes": ["The spectrum is that of independent particles, without local fields or spin–orbit coupling. The free electrons' damping isn't calculated, but taken as 0.1 eV. The transitions between bands are smeared by 0.1 eV, and their lifetimes, which would smooth peaks and dips, are left out.", "A reflectance is a flat surface's at normal incidence, and the colour is that of its mirror reflection in daylight. They and ε are means over polarisations. The film is free-standing and has that mean ε, and the sunlight is AM1.5G. The sphere is far smaller than the wavelength, and a value for a range is a mean over photon energy.", "These are the figures of the magnetic order that is given, and can change much with that order. The plasma energy and colour can be far off if the moments are false. Its magnetic order, with its orbitals, has less symmetry than the structure, and so adds to any difference between polarisations. Domains, or warmth, would average that part out.", "The lowest plasmon is taken as the first energy at which ε₁ rises through zero with an ε₂ under 2, or under 5 if that zero is sharp. The strongest peak of energy loss can lie far higher. Over 8 eV ε₁ often grazes zero, so the plasmon can be many eV wide, and another zero could have counted. Its energy hasn't been tested against measurement.", "The remaining notes are on the crystal's structure and ground state.", "A real form can lie above another if it is made at high pressure or temperature. DFT can also misrank two forms, as r²SCAN puts rutile above anatase, and hcp Co above bcc.", "r²SCAN can give a metal moments that are too large, or that the real one lacks, and can choose the wrong order.", "r²SCAN's large moments on Mn made several metals' volumes over 5% too large in our tests."], "caution": "The crystal's structure or ground state is in some doubt; see the notes after the results.", "values": {"unscreened_plasma_energy_of_free_electrons_eV": 2.55, "polarisation_of_plasmon_and_onset": "along c", "lowest_plasmon_eV": 21.24, "interband_onset_eV": null, "reflectance_percent": {"450 nm": 46, "550 nm": 52, "633 nm": 54, "650 nm": 55}, "permittivity_at_633_nm": {"ε1": 0.37, "ε2": 21}, "interband_ε2": {"0.5 eV": 64, "0.75 eV": 50, "1 eV": 26, "1.25 eV": 28, "1.5 eV": 27, "2 eV": 20, "3 eV": 13, "5 eV": 8.3}, "colour_CIELAB": {"L*": 77, "a*": 0, "b*": 5, "C*": 6}, "sunlight_absorbed_by_an_opaque_piece_percent": 45, "daylight_through_a_10_nm_film_percent": 25, "width_of_hyperbolic_range_eV": null, "absorption_of_a_small_sphere_in_water_um2_per_um3": {"400 to 700 nm": 16, "700 to 1350 nm": 4.9}, "mean_interband_ε2_from_800_to_2500_nm": 37}, "structure": {"cell": {"a": 6.162, "c": 3.405}, "sites": [["Mn", "3f", 0.4068, 0, 0], ["Mn", "3g", 0.7437, 0, 0.5], ["P", "1a", 0, 0, 0], ["P", "2d", "1/3", "2/3", 0.5]], "relaxed_in": "r²SCAN", "starting_structure": "a measured one from the Crystallography Open Database"}, "ground_state": {"method": "r²SCAN", "program": "dft", "energy_above_hull_meV_per_atom": 13, "magnetic_order": "ferrimagnetic", "kind_of_order_is_decided_in_this_method": false}, "notes_on_the_results": {"notes": ["The free electrons' plasma energy is 2.55 eV (2.5 across c and 2.7 along c). The plasmon is given for light polarised along c, where the crystal conducts best. That polarisation's ε₁ first rises through zero at 0.51 eV, but with an ε₂ of 63 that is too damped to count as a plasmon. The lowest zero that is sharp, or has little loss, is the plasmon at 21.24 eV.", "For light polarised along c, the ε₂ of the transitions between bands is already over 1 at 0.3 eV, the lowest energy that is looked at, so no onset is given. A clear window, in which it stays under 1 just above the plasmon, is looked for only where the plasmon lies under 5 eV.", "At 633 nm, by axis, ε is 0.78 + 21i across c and −0.44 + 22i along c. Depending on the polarisation, the reflectance runs from 52 to 56%, a contrast of 3 points by the unrounded values.", "The absorption of a small sphere of it in water has no strong, clear peak between 0.5 and 5 eV, but rises to 48 μm² per μm³ by 5 eV. The sphere's plasmon needs ε₁ near −3.5 and a small ε₂.", "From 7.09 eV to 7.91 eV, ε₁ is negative for one polarisation and positive for another, and that is the widest of several such stretches. But to count as hyperbolic it has to be larger in size than ε₂ in both, and no such range is 0.05 eV wide. Within that stretch it comes nearest at 7.60 eV, where ε is 0.01 + 7.1i across c and −0.17 + 6.5i along c.", "The order of its spins splits polarisations that the structure makes alike, so its contrast between polarisations and any hyperbolic range may owe something to that order, and aren't given as values.", "The remaining notes are on the crystal's structure and ground state.", "The crystal lies 13 meV per atom above another structure of this formula, one built by analogy with a form of V₂P, in space group Pnma.", "The magnetic order is undecided, since the lowest states are too close to rank with confidence.", "A non-collinear magnetic order, of which none was calculated, is likely to be lower.", "In its magnetic order, a distortion shifts atoms by up to 0.10 Å, which is averaged out in the structure that is given."]}, "run_times": {"this_property": ["r²SCAN single point with independent-particle optics (9 atoms, 960 k-points, 67 empty bands, spin-polarised): 27 min on 16 vCPUs (Intel Xeon)."]}}